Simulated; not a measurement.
{"formula": "Mg3Ag3AuZn2", "space_group": "P-62m", "property": "Mössbauer parameters", "of": {"nucleus": "197Au"}, "method": {"name": "r²SCAN", "program": "dft", "known_error": "Those of linear gold(I) were 11 to 38% too small, and those of square-planar gold(III) up to 1.9 mm/s off, most of all where the measured one is near zero."}, "notes": ["Spin–orbit coupling is left out, which can move the gradients at and beside Au. In our tests it moved some heavy elements' by next to nothing, and Bi's in Bi₂Se₃ by over half.", "The line was fitted to shifts from −1.47 to +2.45 mm/s, so one outside that range may be further off."], "structure": {"cell": {"a": 7.786, "c": 2.938}, "sites": [["Mg", "3f", 0.293, 0, 0], ["Ag", "3g", 0.6185, 0, 0.5], ["Au", "1b", 0, 0, 0.5], ["Zn", "2c", "1/3", "2/3", 0]], "relaxed_in": "r²SCAN", "starting_structure": "a calculated one from the Alexandria database"}, "values": {"sites": {"Au": {"isomer_shift_mm_per_s": null, "quadrupole_splitting_mm_per_s": 0.76, "Vzz_1e21_V_per_m2": 7.14, "asymmetry": 0, "Vzz_axis": "along c (towards a neighbouring Au)"}}}, "ground_state": {"method": "r²SCAN", "program": "dft", "energy_above_hull_meV_per_atom": 66, "magnetic_order": "none"}, "notes_on_the_results": {"notes": ["The parameters are for atoms at rest. Velocities are for the γ ray of 77.3 keV. The splitting has the sign of eQVzz, for the ground level's tabulated quadrupole moment Q of +547 mb (Stone, IAEA, INDC(NDS)-0833, 2021).", "At Au the isomer shift comes out as +4.72 mm/s.", "By Löwdin's projections in the DFT code, Au's d orbitals hold 9.82 electrons, and dxy + dx²−y² − (dxz + dyz)/2 − dz² is 0.00, with z along the axis of Vzz. These counts move charge from anions to cations, so they compare only between sites with like neighbours, and to about 0.03 electron. A positive imbalance makes Vzz more positive, but uneven p orbitals, which aren't counted, often outweigh it.", "The isomer shift is against a source in Pt, from the density at the nucleus by a straight line that is fitted to the measured shifts of 12 sites. It misses those by nearly a fifth of their range, so the shift isn't given as a value."]}, "run_times": {"this_property": ["r²SCAN single point with electric field gradients (9 atoms, 3,388 k-points): 94 s on 4 vCPUs (Intel Xeon).", "r²SCAN single point with electric field gradients on a coarser k-mesh as a check (9 atoms, 1,408 k-points): 35 s on 4 vCPUs (Intel Xeon).", "r²SCAN single point (9 atoms, 833 k-points): 39 s on 4 vCPUs (AMD EPYC).", "Together these used 11 vCPU-minutes."]}}